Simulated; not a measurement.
{"formula": "Ti5Pd6Al", "space_group": "Immm", "property": "relaxed structure and formation energy", "method": {"name": "r²SCAN", "program": "dft", "known_error": "On alloys and other crystals with few anions or none in our tests, it missed measured formation enthalpies by 0.05 eV per atom and volumes by 1.5% on average. Its competing phases and elements may have used any of our builds. Put on one zero, their energies agreed within 0.13 meV per atom in nine of ten, but about one magnetic run in fifty ended in another state."}, "notes": ["A learned potential took the relaxation's first steps, and DFT finished it. No distortion of lower symmetry was looked for, except any that an order of spins or orbitals brings, so the crystal may be unstable against one.", "The hull is built from a list of measured and predicted phases of these elements, in the same method. Most of those were relaxed by a learned potential and then loosely by DFT, which in a few left the potential's cell as it was.", "In our tests the cohesive energies of 22 transition metals missed by 0.4 eV per atom on average, and a compound carries its elements' errors in proportion.", "The states at the Fermi level are averaged over about 0.1 eV.", "A label such as Ti1 counts that element's sites, in the structure's order.", "The formation energy is relative to ω-Ti (lower in r²SCAN than its usual form), fcc Pd (ferromagnetic in r²SCAN, unlike the real metal; the moments lower that metal by about 10 meV per Pd atom) and fcc Al.", "Our list of phases has no other structure of this formula, so none was compared.", "r²SCAN can give a metal moments that are too large, or that the real one lacks, and can choose the wrong order."], "caution": "Some of these results are doubtful; see the notes after them.", "structure": {"cell": {"a": 4.132, "b": 7.266, "c": 12.234}, "sites": [["Ti", "2a", 0, 0, 0], ["Ti", "4i", 0, 0, 0.3175], ["Ti", "4j", 0.5, 0, 0.1516], ["Pd", "4h", 0, 0.2186, 0.5], ["Pd", "8l", 0, 0.2665, 0.1667], ["Al", "2d", 0.5, 0, 0.5]], "relaxed_in": "r²SCAN", "before_relaxation": {"source": "a calculated one from the Alexandria database", "space_group": "Immm", "cell": {"a": 4.125, "b": 7.373, "c": 12.199}, "sites": [["Ti", "2a", 0, 0, 0], ["Ti", "4i", 0, 0, 0.3157], ["Ti", "4j", 0.5, 0, 0.1469], ["Pd", "4h", 0, 0.2147, 0.5], ["Pd", "8l", 0, 0.2634, 0.1669], ["Al", "2d", 0.5, 0, 0.5]]}}, "values": {"formation_energy_eV_per_atom": -0.615, "energy_above_hull_meV_per_atom": 13, "cohesive_energy_eV_per_atom": 4.92, "band_gap_eV": 0.0, "states_at_fermi_level_per_eV_per_atom": 0.78, "unenhanced_sommerfeld_coefficient_mJ_per_K2_per_mol_of_atoms": 1.83, "density_g_per_cm3": 8.18, "volume_Å3_per_atom": 15.3, "magnetic_order": "ferromagnetic", "kind_of_order_is_decided_in_this_method": false, "net_moment_μB_per_formula_unit": 4.32, "dimensions_of_bonding": 3, "is_polar": false, "nearest_neighbours_Å": {"Pd–Al": 2.61, "Ti–Pd": 2.67, "Ti–Ti": 2.78}, "neighbours": {"Ti1": "4 Ti at 2.78 Å and 8 Pd (4 at 2.81 and 4 at 2.91 Å) [cuboctahedron]", "Ti2": "8 Pd (2 at 2.67, 4 at 2.68 and 2 at 2.74 Å), 2 Ti at 2.90 Å and 2 Al at 3.04 Å [cuboctahedron]", "Ti3": "8 Pd (2 at 2.76, 2 at 2.80 and 4 at 2.84 Å) and 4 Ti (2 at 2.78 and 2 at 2.90 Å) [cuboctahedron]", "Pd1": "2 Al at 2.61 Å, 6 Ti (2 at 2.74, 2 at 2.76 and 2 at 2.91 Å) and 4 Pd at 2.90 Å", "Pd2": "1 Al at 2.65 Å, 7 Ti at 2.67 to 2.84 Å and 4 Pd (2 at 2.90 and 2 at 2.91 Å) [cuboctahedron]", "Al": "8 Pd (4 at 2.61 and 4 at 2.65 Å) and 4 Ti at 3.04 Å [cuboctahedron]"}, "lowest_mixture_of_other_formulas": [{"formula": "Ti2Pd3", "space_group": "Cmcm", "share_of_atoms": 0.417, "formation_energy_eV_per_atom": -0.616, "structure_is_from": "the Materials Project"}, {"formula": "Pd2TiAl", "space_group": "Fm-3m", "share_of_atoms": 0.333, "formation_energy_eV_per_atom": -0.774, "structure_is_from": "the Materials Project"}, {"formula": "Ti2Pd", "space_group": "I4/mmm", "share_of_atoms": 0.25, "formation_energy_eV_per_atom": -0.453, "structure_is_from": "the Materials Project"}], "energy_above_that_mixture_meV_per_atom": 13}, "notes_on_the_results": {"notes": ["Another state ties with parallel spins, which are shown by convention.", "The relaxed crystal is itself among the listed phases, one from Alexandria.", "The magnetic order is undecided, since the lowest states are too close to rank with confidence."]}, "run_times": {"relaxation_and_ground_state": ["The learned potential PET-MAD, first guess at the structure, which DFT may not use (12 atoms): 15 s on 4 vCPUs (AMD EPYC).", "r²SCAN single point, 2 runs (12 atoms): 14 s (48 k-points, spin-polarised) and 14 s (240 k-points, light settings) on 4 vCPUs (AMD EPYC).", "r²SCAN single point, 32 runs (spin-polarised): from 10 s (12 atoms, 240 k-points, light settings) to 2.3 min (24 atoms, 120 k-points, light settings) on 16 vCPUs, summing to 20 min.", "r²SCAN relaxation, 4 runs (spin-polarised): from 28 s (12 atoms, 225 k-points, 7 steps) to 71 s (24 atoms, 240 k-points, 6 steps) on 16 vCPUs (AMD EPYC), summing to 3.1 min.", "r²SCAN single point with band energies (12 atoms, 480 k-points, bands at 192 k-points, spin-polarised): 28 s on 16 vCPUs (AMD EPYC).", "Together these used 6.3 vCPU-hours."]}}